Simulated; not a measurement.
{"step": "W(OH)* → WO* + H*", "face": "W(110)", "about": "Part of a network of reactions for the thermal atomic layer deposition of W on itself. The slab was cut from the crystal at rev-vdW-DF2's lattice (a = 3.172 Å), and is 6.7 Å thick, with its lowest 50% of atoms held. In rev-vdW-DF2's tests of this slab with Cl, CO and an adatom, a finer k-mesh than the energies' moved an energy of adsorption by up to 0.04 eV (2.1%), a wider cell (where the site was the same) by 0.010 eV (0.5%), and more held layers by 0.02 eV (0.8%), where the percentages are of those energies' mean size.", "method": "Plane-wave PAW DFT in our DFT code. rev-vdW-DF2 made the structures and vibrations, from starts that learned potentials proposed, and r²SCAN+rVV10, optB88-vdW and RPBE are single points on those structures. optB88-vdW is close kin to rev-vdW-DF2, so their agreement shows little, and RPBE has no dispersion, so it binds large fragments too weakly. A star marks what is adsorbed. Each fragment is alone in its cell on a clean face, where a film that grows is crowded and rough. Energies are electronic, with no zero-point energy unless they say so. The slab is W64, with its lowest 32 atoms held, in a cell of 1.14 nm² by 25 Å, with a dipole correction. Its k-mesh is 3×3 for structures and 3×3 for energies, which are extrapolated from a Gaussian smearing of 0.2 eV. Each energy had a search for lower electronic states. rev-vdW-DF2's also tested for a magnet, and the other methods have spin only where it found one. Wavenumbers are with the slab held still, so by the reduced mass the stretch of a bond to one of its atoms is too low, by up to about half where that atom is much the lighter. Reactants and products are each at their lowest found, and apart, from runs that aren't among those timed here. Atoms count as bonded within 1.22 times the sum of their covalent radii plus 0.1 Å, and hollows of different stacking aren't told apart.", "search": "The learned potential PET-MAD began 18 scans and 40 guesses with the bonds half made, and refined the lowest, which it also tried at 24 other places. Another learned potential climbed from 32 copies of the lowest tops. DFT tried 2 of the lowest paths, and a lower one may exist. Moves between sites and conformers are taken to be faster than the step. One calculator jumped between all these structures, which is the likely cause of any warning on its trajectory's energy.", "known_errors": ["Against 15 barriers of small molecules on Ru, Rh, Ir and NiAl, derived from measurements (three are those of functionals that match molecular beams, one of them RPBE), the mean absolute error was 0.41 eV (46% of the mean size) in rev-vdW-DF2, 0.50 (55%) in r²SCAN+rVV10, 0.35 (39%) in optB88-vdW and 0.16 (18%) in RPBE. On average rev-vdW-DF2 put the 7 from the gas 0.56 eV (77%) too low, the 5 splittings on the surface 0.29 eV (31%) too low and the 3 recombinations 0.28 eV (22%) too high. In rev-vdW-DF2, 29 differences between them of over 0.2 eV (0.87 on average) were 58% off, and 86% had the right sign. So rev-vdW-DF2 missed our pass mark (0.2 eV and 25%, with differences under 50% off and 85% right in sign). RPBE met it. Trends between faces are barely tested. No measured case had a halogen, a precursor or a large ligand, or was on Mo or a silicide.", "In all 26 whole reactions that were checked against tabulated enthalpies (of metal halides, carbonyls and RuO₄), all four methods put the way from the gaseous precursor to the film too far uphill, by a mean 1.6 to 1.9 eV a molecule (47% to 57% of the mean size). Their spread doesn't show this error, and how it's shared among the steps is unknown.", "A random 162 steps were searched again on PET-MAD alone, about three times as hard and from another seed. In rev-vdW-DF2 its top was over 0.1 eV lower (about 14% of a typical barrier) in 24, and that much higher in 11. Only 10 of the lower ones were converged saddles that lead to the products, and those were at most 0.5 eV lower.", "As a test of the program alone, VASP made r²SCAN+rVV10 single points on the same structures for 1099 steps of smaller fragments without spin. Its barriers differed from our DFT code's by a mean 0.004 eV (0.6% of their mean size), and by at most 0.03."], "outcome": "The top is a saddle that was converged on DFT's forces, with a negative curvature along its mode. DFT relaxations from its two sides gave the structures before and after it. Those could stop at 0.05 eV/Å, so either may be a shelf and no true minimum.", "top_above_the_reactants_eV": {"rev-vdW-DF2": 0.91, "r²SCAN+rVV10": 1.05, "optB88-vdW": 0.97, "RPBE": 1.18, "range": "0.27 eV, 26% of their mean size (0.14 eV without RPBE)"}, "reaction_energy_eV": {"rev-vdW-DF2": -0.62, "r²SCAN+rVV10": -0.62, "optB88-vdW": -0.61, "RPBE": -0.38, "range": "0.24 eV, 43% of their mean size (0.01 eV without RPBE)", "signs": "agree"}, "rates": {"about": "By transition-state theory, at kT/h over the highest in free energy of the top and the two sides, with no tunnelling, diffusion or count of equivalent paths. Where two fragments meet, a constant is per site, and is to be multiplied by both coverages. The adsorbate's atoms vibrate harmonically on a rigid slab, with imaginary modes and those under 50 cm⁻¹ raised to that, which understates the entropy of what is loosely bound.", "°C": [200, 300, 400], "forward": {"rev-vdW-DF2_zero_point_change_to_the_top_eV": -0.14, "rev-vdW-DF2_prefactor_over_the_top_at_300_°C_per_s": "8.9e+11", "log10_rate_constant_per_s": {"rev-vdW-DF2": [3.7, 5.2, 6.2], "r²SCAN+rVV10": [2.3, 4.0, 5.2], "optB88-vdW": [3.1, 4.6, 5.7], "RPBE": [0.9, 2.8, 4.2], "range": [2.8, 2.4, 2.0], "range_without_RPBE": [1.4, 1.2, 1.0]}}, "backward": {"rev-vdW-DF2_zero_point_change_to_the_top_eV": -0.07, "rev-vdW-DF2_prefactor_over_the_top_at_300_°C_per_s": "2.0e+13", "log10_rate_constant_per_s": {"rev-vdW-DF2": [-2.4, 0.4, 2.4], "r²SCAN+rVV10": [-3.8, -0.8, 1.4], "optB88-vdW": [-2.9, 0.0, 2.1], "RPBE": [-2.6, 0.2, 2.2], "range": [1.4, 1.2, 1.0], "range_without_RPBE": [1.4, 1.2, 1.0]}}}, "in_rev-vdW-DF2": {"apart": {"W(OH)*": "W to 4 W", "WO*": "W to 4 W; O to 1 W", "H*": "H to 3 W"}, "along_the_path": {"before": {"eV_against_the_top_on_the_structures_mesh": -0.55, "parting_O2–H3_Å": 0.98, "bonded": "W to 4 W; O to 1 W"}, "top": {"eV_against_the_top_on_the_structures_mesh": 0.0, "parting_O2–H3_Å": 1.26, "bonded": "W to 4 W; O to 1 W; H to 1 W"}, "after": {"eV_against_the_top_on_the_structures_mesh": -1.48, "parting_O2–H3_Å": 2.87, "bonded": "W to 4 W; O to 1 W; H to 2 W"}}, "at_the_top": {"bonds_to_the_slab_Å": {"W1–W(s)": [2.5, 2.53, 2.82, 3.01], "O2–W(s)": [2.22], "H3–W(s)": [2.01]}, "own_bonds_Å": {"W1–O2": 1.9}, "bader_charge_e": -0.46, "bader_charges_e": {"W1": 0.39, "O2": -1.02, "H3": 0.16}, "work_function_eV": {"clean": 5.02, "with_it": 4.74}, "d_band_centre_of_the_bonded_atoms_when_clean_eV": 0.0, "largest_move_of_a_slab_atom_Å": 0.09, "wavenumbers_cm-1": "1480i 78 98 165 184 268 591 622 1277", "structure_Å": "W1 0.00 0.00 1.93; O2 -1.40 1.24 2.27; H3 -1.52 2.36 1.70; W(s) -0.86 -1.43 0.03; W(s) -1.78 1.18 0.09; W(s) 1.90 -1.40 0.07; W(s) 1.04 1.20 0.00"}}, "run_times": ["a search for a fragment's poses with the learned potential PET-MAD (67 atoms): 120 s on 16 vCPUs (AMD EPYC).", "a search for a step's saddles with the learned potential PET-MAD (67 atoms): 707 s on 16 vCPUs (Intel Xeon).", "rev-vdW-DF2 search for a saddle and its ends in our DFT code, with the learned potential PET-MAD choosing the steps (67 atoms): 1,066 s on 16 vCPUs (AMD EPYC).", "rev-vdW-DF2 relaxation of a slab in our DFT code (64 atoms): 78 s on 16 vCPUs (Intel Xeon).", "rev-vdW-DF2 single point on a slab in our DFT code, with a search for lower electronic states, 3 runs (64 to 67 atoms): 122 to 322 s each on 16 vCPUs (AMD EPYC, Intel Xeon).", "r²SCAN+rVV10 single point on a slab in our DFT code, with a search for lower electronic states, 2 runs (64 to 67 atoms): 139 to 151 s each on 16 vCPUs (AMD EPYC).", "optB88-vdW single point on a slab in our DFT code, with a search for lower electronic states, 2 runs (64 to 67 atoms): 45 to 46 s each on 16 vCPUs (AMD EPYC).", "RPBE single point on a slab in our DFT code, with a search for lower electronic states, 2 runs (64 to 67 atoms): 29 to 35 s each on 16 vCPUs (AMD EPYC).", "searches for saddles and their ends with a learned potential, and not DFT (67 atoms): 14 s on one shared H100.", "rev-vdW-DF2 force constants of an adsorbate by finite differences in our DFT code (67 atoms): 354 s on 16 vCPUs (AMD EPYC)."]}